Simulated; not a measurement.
{"formula": "Ba(AsF6)2", "space_group": "P1", "property": "Seebeck coefficient against doping and temperature", "of": {"carriers": "electrons"}, "method": {"name": "Boltzmann equation at a constant relaxation time, on HSE06's bands with spin–orbit coupling, as our own script fitted them to its levels and r²SCAN's", "program": "The DFT code and BoltzTraP2 26.3.1", "known_error": "In our only tests with gaps over 1 eV in r²SCAN, on three oxides and TiCoSb, whose gaps reach 2.2 eV, it fell short of all 14 measured coefficients, typically by a third. Our checks add no k-points between the lines that a note describes, so a value can occasionally be off by several times what they show, above all where many bands cross near an edge, as in a supercell."}, "notes": ["Each mass is that of one parabolic band with as many electrons and the same conductivity or Seebeck coefficient.", "The values without an axis are for grains of all orientations side by side. In so low a symmetry the axes are the conductivity's principal ones, which are found anew at each doping and temperature.", "While one sign of carrier conducts, the coefficient depends on how the relaxation time changes with energy, and not on its length. The second set of values has scattering in proportion to the density of states, which in doped crystals missed measurements by more, nearly always falling short, and sometimes had the wrong sign.", "The highest power factor is sought among the dopings of 10¹⁷ to 10²¹ per cm³ that give the coefficient the carriers' own sign, and leave the Fermi level within 0.5 eV of the gap.", "Doping only moves the Fermi level in the static crystal's bands, which is crude at 10²¹ per cm³. Phonon drag and polarons are left out, and whether the crystal can be so doped or so heated isn't calculated.", "The remaining notes are on the crystal's structure and ground state.", "The gap of a halide in r²SCAN+rVV10 is typically 25 to 35% too narrow, by our tests."], "values": {"net_doping_per_cm3": [1e+18, 1e+19, 1e+20, 1e+21], "seebeck_coefficient_microvolt_per_K": {"300 K": [-477, -282, -112, -23], "600 K": [-568, -370, -183, -47], "900 K": [-619, -421, -228, -70]}, "seebeck_coefficient_with_scattering_by_density_of_states_microvolt_per_K": {"300 K": [-431, -237, -77, -6], "600 K": [-516, -320, -136, -16], "900 K": [-565, -368, -177, -28]}, "seebeck_coefficient_by_axis_microvolt_per_K": {"best conducting": {"300 K": [-478, -283, -113, -30], "600 K": [-570, -372, -186, -56], "900 K": [-624, -426, -234, -79]}, "second": {"300 K": [-478, -282, -112, -29], "600 K": [-569, -372, -185, -55], "900 K": [-623, -426, -234, -78]}, "third": {"300 K": [-477, -282, -112, -5], "600 K": [-564, -367, -178, -20], "900 K": [-608, -410, -216, -44]}}, "conductivity_over_relaxation_time_1e18_per_ohm_m_s": {"300 K": [0.031, 0.31, 3.0, 21], "600 K": [0.029, 0.29, 2.8, 20], "900 K": [0.027, 0.27, 2.6, 19]}, "conductivity_over_relaxation_time_by_axis_1e18_per_ohm_m_s": {"best conducting": {"300 K": [0.032, 0.32, 3.0, 24], "600 K": [0.03, 0.3, 2.9, 23], "900 K": [0.028, 0.28, 2.7, 22]}, "second": {"300 K": [0.031, 0.31, 3.0, 23], "600 K": [0.029, 0.29, 2.8, 22], "900 K": [0.027, 0.27, 2.6, 21]}, "third": {"300 K": [0.03, 0.3, 2.9, 17], "600 K": [0.028, 0.28, 2.7, 15], "900 K": [0.025, 0.25, 2.4, 14]}}, "fermi_level_above_the_conduction_band_bottom_eV": {"300 K": [-0.08, -0.02, 0.08, 0.35], "600 K": [-0.21, -0.09, 0.05, 0.34], "900 K": [-0.37, -0.19, 0.0, 0.33]}, "conductivity_mass_in_electron_masses": {"300 K": [0.92, 0.92, 0.95, 1.3], "600 K": [0.98, 0.98, 1.0, 1.4], "900 K": [1.1, 1.1, 1.1, 1.5]}, "seebeck_mass_in_electron_masses": {"300 K": [0.88, 0.88, 0.89, 0.76], "600 K": [0.89, 0.89, 0.89, 0.78], "900 K": [0.88, 0.88, 0.88, 0.8]}, "highest_power_factor_over_relaxation_time_1e10_W_per_m_K2_s": {"300 K": 3.8, "600 K": 9.7, "900 K": 15}, "doping_at_that_power_factor_per_cm3": {"300 K": 7e+19, "600 K": 2e+20, "900 K": 3e+20}, "seebeck_coefficient_at_that_power_factor_microvolt_per_K": {"300 K": -136, "600 K": -144, "900 K": -158}, "gap_of_these_bands_eV": 8.05}, "structure": {"cell": {"a": 4.907, "b": 5.307, "c": 9.556, "alpha": 76.6, "beta": 74.54, "gamma": 62.52}, "sites": [["Ba", "1a", 0, 0, 0], ["As", "1a", 0.4859, 0.5433, 0.2646], ["As", "1a", 0.9002, 0.6747, 0.7371], ["F", "1a", 0.0508, 0.512, 0.9065], ["F", "1a", 0.1001, 0.8836, 0.7138], ["F", "1a", 0.0845, 0.7476, 0.2861], ["F", "1a", 0.2105, 0.407, 0.652], ["F", "1a", 0.4546, 0.4612, 0.0965], ["F", "1a", 0.4509, 0.2412, 0.3538], ["F", "1a", 0.5191, 0.8523, 0.1496], ["F", "1a", 0.5228, 0.6446, 0.4104], ["F", "1a", 0.5892, 0.9331, 0.8489], ["F", "1a", 0.6913, 0.4653, 0.7942], ["F", "1a", 0.7356, 0.8453, 0.5885], ["F", "1a", 0.8889, 0.3548, 0.2093]], "relaxed_in": "r²SCAN+rVV10", "starting_structure": "a guess, made by putting other elements into another crystal's structure, and relaxing or resizing it with learned potentials"}, "ground_state": {"method": "r²SCAN+rVV10", "program": "dft", "energy_above_hull_meV_per_atom": 0, "magnetic_order": "none"}, "notes_on_the_results": {"notes": ["The bands are r²SCAN's, corrected by a fit to HSE06's own levels at 44 k-points. Near the edges the fit misses a point that is left out of it by about 1 meV, on average.", "The bands have a gap of 8.05 eV, against a gap of 6.45 eV in r²SCAN with spin–orbit coupling.", "Within 0.3 eV of their bottom, the conduction bands have minima at Γ (one valley).", "The sums count the calculated bands' states within 1.2 eV of the band edges, with BoltzTraP2's limit on the Fermi function's argument (fd._FD_XMAX) set to 60. For the second set, our script finds the mean squared velocity at each energy in bins of 0.005 meV, on up to eight randomly shifted k-meshes.", "BoltzTraP2 interpolated the bands from 1,172 k-points that symmetry leaves distinct, and misses further points near the edges by about 1 meV. The crystal's lattice planes lie up to 9.1 Å apart, so each k-point near a band edge was put on a line of 16 across the zone, at right angles to those planes. As a check, the sums were repeated with lines of half as many, and with a Fourier series that is smoother from one line to the next, each time with other random shifts. That changes the given tables of Seebeck coefficients and conductivities by 2% or less, with a coefficient's size taken as at least 86 μV/K and at most 500."]}, "run_times": {"this_property": ["r²SCAN single point (15 atoms, 60 k-points): 22 s on 4 vCPUs (AMD EPYC).", "r²SCAN single point (15 atoms, 192 k-points): 12 s on 16 vCPUs (AMD EPYC).", "r²SCAN single point with band energies, 2 runs (15 atoms, 60 k-points): 9 s (bands at 52 k-points) and 17 s (bands at 176 k-points) on 16 vCPUs (AMD EPYC).", "r²SCAN+SOC single point with band energies, 4 runs (15 atoms, 60 k-points): from 24 s (bands at 14 k-points) to 64 s (bands at 100 k-points) on 16 vCPUs (Intel Xeon), summing to 2.9 min.", "Gaussian-process model of a hybrid's correction to the bands, 3 runs: 1 to 2 s each on 4 vCPUs (AMD EPYC), summing to 4 s.", "HSE06+SOC single point with band energies, 2 runs (15 atoms, 24 k-points, light settings): 3.4 min (bands at 12 k-points) and 4.1 min (bands at 18 k-points) on 16 vCPUs (Intel Xeon).", "r²SCAN+SOC single point with band energies, 9 runs (15 atoms, 60 k-points): from 85 s to 4.2 min (both of those: bands at 112 k-points) on 16 vCPUs (Intel Xeon), summing to 18 min.", "BoltzTraP2, band interpolation and Boltzmann transport, 3 runs (15 atoms, 38 bands): from 2.3 min (1,172 irreducible k-points) to 2.6 min (588 irreducible k-points) on 4 vCPUs (AMD EPYC), summing to 7.3 min.", "BoltzTraP2, band interpolation and search for valleys (15 atoms, 38 bands, 171 irreducible k-points): 4 s on 4 vCPUs (AMD EPYC).", "Together these used 8.2 vCPU-hours."]}}